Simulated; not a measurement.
{"step": "CH2N(CH2)NH2* → CH2NCH2* + NH2*", "face": "Ir(111)", "about": "Part of a network of reactions for the thermal atomic layer deposition of Ir on itself. The slab was cut from the crystal at rev-vdW-DF2's lattice (a = 3.859 Å), and is 11.1 Å thick, with its lowest 67% of atoms held. In rev-vdW-DF2's tests of this slab with Cl, CO and an adatom, a finer k-mesh than the energies' moved an energy of adsorption by up to 0.02 eV (1.0%), a wider cell (where the site was the same) by 0.05 eV (2.3%), and more held layers by 0.06 eV (2.9%), where the percentages are of those energies' mean size.", "method": "Plane-wave PAW DFT in our DFT code. rev-vdW-DF2 made the structures and vibrations, from starts that learned potentials proposed, and r²SCAN+rVV10, optB88-vdW and RPBE are single points on those structures. optB88-vdW is close kin to rev-vdW-DF2, so their agreement shows little, and RPBE has no dispersion, so it binds large fragments too weakly. A star marks what is adsorbed. Each fragment is alone in its cell on a clean face, where a film that grows is crowded and rough. Energies are electronic, with no zero-point energy unless they say so. The slab is Ir96, with its lowest 64 atoms held, in a cell of 1.03 nm² by 27.5 Å, with a dipole correction. Its k-mesh is 2×2 shifted for structures and 3×3 shifted for energies, which are extrapolated from a Gaussian smearing of 0.2 eV. Each energy had a search for lower electronic states. rev-vdW-DF2's also tested for a magnet, and the other methods have spin only where it found one. Wavenumbers are with the slab held still, so by the reduced mass the stretch of a bond to one of its atoms is too low, by up to about half where that atom is much the lighter. Reactants and products are each at their lowest found, and apart, from runs that aren't among those timed here. Atoms count as bonded within 1.22 times the sum of their covalent radii plus 0.1 Å, and hollows of different stacking aren't told apart.", "search": "The learned potential PET-MAD began 18 scans and 40 guesses with the bonds half made, and refined the lowest, which it also tried at 24 other places. Another learned potential climbed from 32 copies of the lowest tops. DFT tried 3 of the lowest paths, and a lower one may exist. Moves between sites and conformers are taken to be faster than the step. One calculator jumped between all these structures, which is the likely cause of any warning on its trajectory's energy.", "known_errors": ["Against 15 barriers of small molecules on Ru, Rh, Ir and NiAl, derived from measurements (three are those of functionals that match molecular beams, one of them RPBE), the mean absolute error was 0.41 eV (46% of the mean size) in rev-vdW-DF2, 0.50 (55%) in r²SCAN+rVV10, 0.35 (39%) in optB88-vdW and 0.16 (18%) in RPBE. On average rev-vdW-DF2 put the 7 from the gas 0.56 eV (77%) too low, the 5 splittings on the surface 0.29 eV (31%) too low and the 3 recombinations 0.28 eV (22%) too high. In rev-vdW-DF2, 29 differences between them of over 0.2 eV (0.87 on average) were 58% off, and 86% had the right sign. So rev-vdW-DF2 missed our pass mark (0.2 eV and 25%, with differences under 50% off and 85% right in sign). RPBE met it. Trends between faces are barely tested. No measured case had a halogen, a precursor or a large ligand, or was on Mo or a silicide.", "A random 162 steps were searched again on PET-MAD alone, about three times as hard and from another seed. In rev-vdW-DF2 its top was over 0.1 eV lower (about 14% of a typical barrier) in 24, and that much higher in 11. Only 10 of the lower ones were converged saddles that lead to the products, and those were at most 0.5 eV lower.", "As a test of the program alone, VASP made r²SCAN+rVV10 single points on the same structures for 1099 steps of smaller fragments without spin. Its barriers differed from our DFT code's by a mean 0.004 eV (0.6% of their mean size), and by at most 0.03."], "outcome": "The top is a saddle that was converged on DFT's forces, with a negative curvature along its mode. DFT relaxations from its two sides gave the structures before and after it. Those could stop at 0.05 eV/Å, so either may be a shelf and no true minimum.", "top_above_the_reactants_eV": {"rev-vdW-DF2": 1.18, "r²SCAN+rVV10": 1.32, "optB88-vdW": 1.11, "RPBE": 1.13, "range": "0.21 eV, 18% of their mean size (0.21 eV without RPBE)"}, "reaction_energy_eV": {"rev-vdW-DF2": -0.6, "r²SCAN+rVV10": -0.68, "optB88-vdW": -0.57, "RPBE": -0.51, "range": "0.17 eV, 29% of their mean size (0.11 eV without RPBE)", "signs": "agree"}, "rates": {"about": "By transition-state theory, at kT/h over the highest in free energy of the top and the two sides, with no tunnelling, diffusion or count of equivalent paths. Where two fragments meet, a constant is per site, and is to be multiplied by both coverages. The adsorbate's atoms vibrate harmonically on a rigid slab, with imaginary modes and those under 50 cm⁻¹ raised to that, which understates the entropy of what is loosely bound.", "°C": [200, 300, 400], "forward": {"rev-vdW-DF2_zero_point_change_to_the_top_eV": -0.22, "rev-vdW-DF2_prefactor_over_the_top_at_300_°C_per_s": "1.7e+14", "log10_rate_constant_per_s": {"rev-vdW-DF2": [3.9, 5.9, 7.3], "r²SCAN+rVV10": [2.4, 4.6, 6.2], "optB88-vdW": [4.6, 6.4, 7.7], "RPBE": [4.3, 6.2, 7.6], "range": [2.2, 1.8, 1.5], "range_without_RPBE": [2.2, 1.8, 1.5]}}, "backward": {"rev-vdW-DF2_zero_point_change_to_the_top_eV": -0.11, "rev-vdW-DF2_prefactor_over_the_top_at_300_°C_per_s": "5.9e+13", "log10_rate_constant_per_s": {"rev-vdW-DF2": [-4.1, -0.8, 1.4], "r²SCAN+rVV10": [-6.5, -2.8, -0.3], "optB88-vdW": [-3.0, 0.0, 2.2], "RPBE": [-2.6, 0.4, 2.4], "range": [3.9, 3.2, 2.7], "range_without_RPBE": [3.5, 2.8, 2.5]}}}, "in_rev-vdW-DF2": {"apart": {"CH2N(CH2)NH2*": "C to 1 Ir (×2); N to 1 Ir", "CH2NCH2*": "C to 1 Ir (×2); N to 1 Ir", "NH2*": "N to 2 Ir"}, "along_the_path": {"before": {"eV_against_the_top_on_the_structures_mesh": -1.17, "parting_N4–N8_Å": 1.44, "bonded": "C to 1 Ir (×2); N to 1 Ir"}, "top": {"eV_against_the_top_on_the_structures_mesh": 0.0, "parting_N4–N8_Å": 2.34, "bonded": "C to 1 Ir (×2); N to 1 Ir"}, "after": {"eV_against_the_top_on_the_structures_mesh": -1.28, "parting_N4–N8_Å": 2.8, "bonded": "C to 1 Ir (×2); N to 1 Ir; N to 2 Ir"}}, "at_the_top": {"bonds_to_the_slab_Å": {"C1–Ir(s)": [2.24], "C5–Ir(s)": [2.24], "N8–Ir(s)": [1.93]}, "own_bonds_Å": {"C1–N4": 1.36, "N4–C5": 1.36}, "bader_charge_e": -0.18, "bader_charges_e": {"C1": 0.33, "N4": -0.96, "C5": 0.33, "N8": -0.86}, "work_function_eV": {"clean": 5.75, "with_it": 4.84}, "d_band_centre_of_the_bonded_atoms_when_clean_eV": -2.13, "largest_move_of_a_slab_atom_Å": 0.1, "wavenumbers_cm-1": "220i 95 106 124 156 278 281 329 401 433 528 587 606 711 762 857 916 1038 1062 1167 1300 1392 1413 1480 2802 2807 3021 3022 3380 3499", "structure_Å": "C1 0.00 0.00 2.29; H2 -0.89 0.45 2.74; H3 0.00 -1.11 2.34; N4 1.18 0.57 2.67; C5 2.36 0.00 2.29; H6 2.36 -1.11 2.33; H7 3.25 0.45 2.74; N8 1.17 2.82 2.03; H9 2.01 3.00 2.57; H10 0.31 2.95 2.57; Ir(s) -0.23 0.29 0.08; Ir(s) 2.56 0.28 0.08; Ir(s) 1.17 2.69 0.10"}}, "run_times": ["a search for a fragment's poses with the learned potential PET-MAD (106 atoms): 711 s on 16 vCPUs (AMD EPYC).", "a search for a step's saddles with the learned potential PET-MAD (106 atoms): 1,198 s on 16 vCPUs (AMD EPYC).", "rev-vdW-DF2 search for a saddle and its ends in our DFT code, with the learned potential PET-MAD choosing the steps, 2 runs (106 atoms): 1,016 to 1,382 s each on 16 vCPUs (AMD EPYC).", "rev-vdW-DF2 relaxation of a slab in our DFT code (96 atoms): 58 s on 16 vCPUs (AMD EPYC).", "rev-vdW-DF2 single point on a slab in our DFT code, with a search for lower electronic states, 3 runs (96 to 106 atoms): 30 to 696 s each on 16 vCPUs (AMD EPYC).", "r²SCAN+rVV10 single point on a slab in our DFT code, with a search for lower electronic states, 2 runs (96 to 106 atoms): 206 to 467 s each on 16 vCPUs (AMD EPYC).", "optB88-vdW single point on a slab in our DFT code, with a search for lower electronic states, 2 runs (96 to 106 atoms): 52 to 93 s each on 16 vCPUs (AMD EPYC).", "RPBE single point on a slab in our DFT code, with a search for lower electronic states, 2 runs (96 to 106 atoms): 39 to 123 s each on 16 vCPUs (AMD EPYC).", "searches for saddles and their ends with a learned potential, and not DFT (106 atoms): 13 s on one shared H100.", "rev-vdW-DF2 force constants of an adsorbate by finite differences in our DFT code, 2 runs (106 atoms): 845 to 947 s each on 16 vCPUs (AMD EPYC)."]}